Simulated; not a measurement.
{"formula": "Li2Ti2Ir2GaSi", "space_group": "P-4m2", "property": "relaxed structure and formation energy", "method": {"name": "r²SCAN", "program": "dft", "known_error": "On alloys and other crystals with few anions or none in our tests, it missed measured formation enthalpies by 0.05 eV per atom and volumes by 1.5% on average. Its competing phases and elements may have used any of our builds. Put on one zero, their energies agreed within 0.13 meV per atom in nine of ten, but about one magnetic run in fifty ended in another state."}, "notes": ["A learned potential took the relaxation's first steps, and DFT finished it. No distortion of lower symmetry was looked for, except any that an order of spins or orbitals brings, so the crystal may be unstable against one.", "The values with spin–orbit coupling rest on a further run, with no atom moved and the spins started along c. All the others leave it out.", "The hull is built from a list of measured and predicted phases of these elements, in the same method. Most of those were relaxed by a learned potential and then loosely by DFT, which in a few left the potential's cell as it was.", "In our tests the cohesive energies of 22 transition metals missed by 0.4 eV per atom on average, and a compound carries its elements' errors in proportion.", "The states at the Fermi level are averaged over about 0.1 eV.", "A label such as Ti1 counts that element's sites, in the structure's order.", "Our list of phases has no other structure of this formula, so none was compared."], "caution": "Some of these results are doubtful; see the notes after them.", "structure": {"cell": {"a": 4.246, "c": 6.024}, "sites": [["Li", "2g", 0, 0.5, 0.2522], ["Ti", "1a", 0, 0, 0], ["Ti", "1c", 0.5, 0.5, 0.5], ["Ir", "2g", 0, 0.5, 0.7405], ["Ga", "1b", 0.5, 0.5, 0], ["Si", "1d", 0, 0, 0.5]], "relaxed_in": "r²SCAN", "before_relaxation": {"source": "a calculated one from the Open Quantum Materials Database", "space_group": "P-4m2", "cell": {"a": 4.264, "c": 6.033}, "sites": [["Li", "2g", 0, 0.5, 0.2506], ["Ti", "1a", 0, 0, 0], ["Ti", "1c", 0.5, 0.5, 0.5], ["Ir", "2g", 0, 0.5, 0.7401], ["Ga", "1b", 0.5, 0.5, 0], ["Si", "1d", 0, 0, 0.5]]}}, "values": {"formation_energy_eV_per_atom": -0.807, "energy_above_hull_meV_per_atom": 0, "cohesive_energy_eV_per_atom": 5.09, "band_gap_eV": 0.0, "states_at_fermi_level_per_eV_per_atom": 0.93, "unenhanced_sommerfeld_coefficient_mJ_per_K2_per_mol_of_atoms": 2.2, "density_g_per_cm3": 9.05, "volume_Å3_per_atom": 13.58, "magnetic_order": "ferromagnetic", "kind_of_order_is_decided_in_this_method": false, "net_moment_μB_per_formula_unit": 0.29, "formation_energy_with_spin_orbit_eV_per_atom": -0.804, "band_gap_with_spin_orbit_eV": 0.0, "dimensions_of_bonding": 3, "is_polar": false, "nearest_neighbours_Å": {"Ir–Si": 2.57, "Ti–Ir": 2.57, "Li–Ti": 2.6, "Li–Ga": 2.61}, "neighbours": {"Li": "4 Ti (2 at 2.60 and 2 at 2.61 Å), 2 Si at 2.60 Å, 2 Ga at 2.61 Å and 6 Ir (1 at 2.94, 4 at 3.00 and 1 at 3.08 Å)", "Ti1": "4 Li at 2.61 Å, 4 Ir at 2.64 Å, 4 Ga at 3.00 Å and 2 Si at 3.01 Å", "Ti2": "4 Ir at 2.57 Å, 4 Li at 2.60 Å, 4 Si at 3.00 Å and 2 Ga at 3.01 Å", "Ir": "4 Ti (2 at 2.57 and 2 at 2.64 Å), 2 Si at 2.57 Å, 2 Ga at 2.64 Å and 6 Li (1 at 2.94, 4 at 3.00 and 1 at 3.08 Å)", "Ga": "4 Li at 2.61 Å, 4 Ir at 2.64 Å and 6 Ti (4 at 3.00 and 2 at 3.01 Å)", "Si": "4 Ir at 2.57 Å, 4 Li at 2.60 Å and 6 Ti (4 at 3.00 and 2 at 3.01 Å)"}, "lowest_mixture_of_other_formulas": [{"formula": "LiTiIrSi", "space_group": "F-43m", "share_of_atoms": 0.5, "formation_energy_eV_per_atom": -0.917, "structure_is_from": "OQMD"}, {"formula": "Li2Ga", "space_group": "Cmcm", "share_of_atoms": 0.188, "formation_energy_eV_per_atom": -0.323, "structure_is_from": "the Materials Project"}, {"formula": "TiIrGa", "space_group": "P-62m", "share_of_atoms": 0.188, "formation_energy_eV_per_atom": -0.865, "structure_is_from": "Alexandria"}, {"formula": "TiIr", "space_group": "Cmmm", "share_of_atoms": 0.125, "formation_energy_eV_per_atom": -0.957, "structure_is_from": "OQMD"}], "energy_above_that_mixture_meV_per_atom": -6}, "notes_on_the_results": {"notes": ["The formation energy is relative to bcc Li, ω-Ti (lower in r²SCAN than its usual form), fcc Ir, α-Ga and diamond Si.", "The magnetic order is undecided, since the lowest states are too close to rank with confidence. DFT often gives a metal weak moments that the real one lacks, so this one's may not be real.", "Its states at the Fermi level have no value with spin–orbit coupling, since the ground state and the further runs with it and without it don't all have the same net moment, which may or may not be the coupling's doing.", "The moments vanish in a run with spin–orbit coupling, so the magnetic order that is given may exist only without it."]}, "run_times": {"relaxation_and_ground_state": ["The learned potential PET-MAD, first guess at the structure, which DFT may not use (8 atoms): 11 s on 4 vCPUs (AMD EPYC).", "r²SCAN single point, 12 runs: from 9 s (8 atoms, 294 k-points, light settings) to 39 s (8 atoms, 768 k-points, spin-polarised) on 4 vCPUs (Intel Xeon), summing to 4.1 min.", "r²SCAN single point, 2 runs (16 atoms, spin-polarised, light settings): 23 s (147 k-points) and 23 s (144 k-points) on 16 vCPUs (Intel Xeon).", "r²SCAN relaxation, 2 runs (8 atoms, 360 k-points, spin-polarised, 5 steps): 19 to 30 s each on 16 vCPUs (Intel Xeon).", "r²SCAN single point with band energies (8 atoms, 768 k-points, bands at 207 k-points, spin-polarised): 20 s on 16 vCPUs (Intel Xeon).", "r²SCAN single point with band energies, 2 runs (8 atoms, 768 k-points, spin-polarised): 36 s (bands at 27 k-points) and 40 s (bands at 13 k-points) on 4 vCPUs (Intel Xeon).", "r²SCAN single point with density of states (8 atoms, 245 k-points, 1,960-point k-mesh for the density of states, spin-polarised): 14 s on 16 vCPUs (Intel Xeon).", "r²SCAN+SOC single point with density of states, 2 runs (8 atoms, 245 k-points, 1,960-point k-mesh for the density of states): 36 to 43 s each on 16 vCPUs (Intel Xeon).", "r²SCAN+SOC single point with density of states (8 atoms, 245 k-points, 1,960-point k-mesh for the density of states): 4.9 min on 16 vCPUs (Intel Xeon).", "Together these used 2.6 vCPU-hours."]}}